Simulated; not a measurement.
{"material": "amorphous Si₆₉Zr₁₇Ba₁₄ oxide", "family": "silicate glasses and oxynitrides", "design": {"base": "Si", "second": "Zr", "second_percent": 17, "third": "Ba", "third_percent": 14, "fourth": null, "fourth_percent": 0, "nitrogen": 0}, "nominal_atomic_percent": {"Ba": 4.9, "O": 65.03, "Si": 24.13, "Zr": 5.94}, "method": "One cell of this glass, which learned potentials quenched from the melt and DFT then relaxed. One cell's values scatter about the glass's. Springs kept the hot anions from pairing. So fast a quench leaves more disorder than a real glass has, and the composition may really crystallise or unmix. VASP then calculated the cells in r²SCAN+rVV10 at one k-point, without spin. A cell counts as relaxed if no force is over 0.15 eV/Å. A learned potential proposes how the ions follow a strain or a field, and directions in which it slides are pinned. That can leave one cell's modulus a fifth too high. The moduli are Voigt's averages, an upper bound. Neighbours are counted within 1.32 times the cation's usual distance to its three nearest anions, and their means are over the cations. The mean bond length averages each kind of bond's median. The formation energy is from the elements' crystals and molecules, whose runs had their own cutoff and k-meshes, with no correction. The electrons' responses are plain r²SCAN's. The spectrum is of independent electrons on a finer mesh, with the empty bands raised by HSE06's shift. Tauc's line is fitted where α is 30,000 to 200,000 per cm, and no gap is given where it ends well below the cells' lowest transitions. The index is at 633 nm, from ε∞ in a finite field, with that spectrum's dispersion.", "check_against_measurements": {"summary": "Against measurements on dense films and bulk glasses of oxides and oxynitrides, this method's mean error, and its root-mean-square error in a change, were: density 1% low and 5% (45 cases); Young's modulus 18% low and 21% (29 cases); index 1% high and 3% (34 cases); dielectric constant κ 3% low and 37% (76 cases); Tauc gap 13% low and 23% (31 cases, and 1 with no value). Over amorphous materials of all sorts, they were 1% high and 2% for 50 bond lengths, and 1% high and 13% for 53 coordination numbers. No formation energy or thermal conductivity was compared.", "properties": {"density": {"bar": "met", "least_change_taken_as_resolved": "12%"}, "Young's modulus": {"bar": "missed, with an error in a change of 21% (23% among films), against a bar of 11% and 64% for predicting no change", "least_change_taken_as_resolved": "26%"}, "refractive index": {"bar": "missed, with an error in a change of 4.1% among films, against a bar of 3.5% and 19% for predicting no change", "least_change_taken_as_resolved": "7%"}, "dielectric constant κ": {"bar": "missed, with an error in a change of 37% (45% among films), against a bar of 15% and 90% for predicting no change", "least_change_taken_as_resolved": "57%"}, "Tauc gap": {"bar": "missed, with an error in a change of 23%, against a bar of 9% and 39% for predicting no change", "least_change_taken_as_resolved": "26%"}, "mean bond length": {"bar": "missed, with an error in a change of 2.7% among films, against a bar of 2% and 22% for predicting no change", "least_change_taken_as_resolved": "4%"}, "mean coordination number": {"bar": "missed, with an error in a change of 13% (15% among films), against a bar of 10% and 69% for predicting no change", "least_change_taken_as_resolved": "17%"}}}, "atoms_in_the_cell": {"Ba": 5, "O": 65, "Si": 24, "Zr": 6}, "density_g_per_cm3": 3.35, "youngs_modulus_gpa": 72.649, "mean_coordination": 4.829, "mean_bond_length_angstrom": 2.016, "formation_energy_ev_per_atom": -3.167, "static_dielectric_constant": 8.412, "refractive_index": 1.646, "tauc_gap_ev": 6.099, "bulk_modulus_gpa": 49.14, "shear_modulus_gpa": 28.976, "electronic_dielectric_constant": 2.661, "hse06_gap_between_levels_at_gamma_ev": 5.915, "failures": [], "structure_from_the_learned_potential": {"cubic_cell_side_angstrom": 11.366, "positions_angstrom": {"Ba": [[7.071, 10.71, 5.013], [10.81, 1.468, 6.95], [5.006, 7.092, 8.307], [4.151, 9.409, 1.88], [3.119, 6.339, 4.706]], "O": [[5.794, 5.634, 4.914], [9.87, 2.712, 4.231], [5.113, 7.699, 3.379], [5.897, 10.287, 9.437], [11.286, 6.407, 4.457], [10.042, 5.825, 10.308], [7.77, 8.789, 7.32], [0.521, 2.053, 2.6], [1.596, 1.441, 0.332], [4.082, 4.053, 0.434], [6.967, 2.32, 6.659], [5.602, 6.149, 10.931], [2.636, 0.958, 7.108], [6.562, 1.957, 1.848], [5.339, 0.382, 0.132], [8.761, 2.51, 8.479], [1.378, 7.103, 2.482], [0.709, 10.491, 10.805], [2.993, 3.076, 8.478], [7.314, 7.889, 5.048], [7.429, 6.484, 3.011], [0.868, 7.754, 6.443], [1.857, 11.054, 2.291], [9.648, 7.286, 6.341], [8.679, 4.708, 5.401], [0.961, 6.596, 9.312], [7.629, 5.048, 9.659], [3.343, 5.471, 9.668], [9.09, 4.597, 2.624], [2.686, 9.396, 7.313], [10.444, 1.101, 10.832], [7.335, 7.773, 9.914], [7.223, 3.261, 4.045], [2.487, 4.731, 2.366], [7.927, 0.492, 0.182], [7.309, 6.18, 7.104], [2.706, 9.359, 4.633], [0.466, 10.375, 6.246], [11.314, 3.677, 9.028], [4.516, 8.042, 6.091], [3.135, 2.135, 2.174], [1.191, 1.161, 9.183], [9.48, 1.284, 2.014], [8.015, 0.08, 7.794], [5.389, 1.373, 4.137], [9.585, 9.816, 9.922], [6.269, 1.535, 9.16], [3.796, 0.675, 9.5], [8.936, 3.035, 0.081], [6.459, 10.661, 2.254], [8.051, 6.183, 0.618], [9.996, 6.992, 2.217], [0.352, 9.205, 8.605], [5.364, 4.463, 7.741], [11.268, 8.938, 3.531], [11.251, 8.102, 11.071], [4.604, 10.716, 5.877], [4.924, 3.747, 2.926], [0.816, 5.651, 0.399], [3.312, 6.57, 0.734], [4.105, 3.095, 5.964], [2.057, 0.911, 4.537], [0.145, 5.296, 6.837], [10.622, 0.307, 4.206], [2.92, 5.169, 7.024]], "Si": [[5.354, 0.386, 9.86], [3.671, 9.375, 5.974], [0.033, 6.554, 10.623], [8.046, 7.445, 6.457], [6.604, 0.46, 1.184], [3.914, 3.925, 7.331], [7.472, 1.61, 8.029], [11.096, 6.629, 6.072], [6.328, 6.95, 4.083], [9.193, 1.501, 0.431], [7.238, 6.291, 10.595], [1.962, 6.001, 1.453], [8.651, 6.08, 2.086], [11.244, 7.402, 3.16], [11.121, 9.387, 10.095], [4.111, 5.513, 11.049], [3.653, 3.637, 1.933], [5.995, 2.547, 3.234], [1.783, 1.26, 1.941], [2.706, 1.438, 8.606], [8.764, 3.887, 4.037], [0.632, 0.722, 10.657], [1.07, 9.199, 7.177], [10.486, 1.574, 3.238]], "Zr": [[7.797, 9.639, 9.086], [9.367, 4.001, 9.778], [6.779, 4.387, 6.205], [1.382, 4.917, 8.451], [1.0, 10.503, 4.208], [3.721, 1.179, 5.403]]}}, "structure_relaxed_by_dft": {"cubic_cell_side_angstrom": 11.348, "positions_angstrom": {"Ba": [[7.107, 10.666, 4.993], [10.846, 1.506, 6.931], [4.977, 7.111, 8.304], [4.115, 9.424, 1.936], [3.1, 6.321, 4.691]], "O": [[5.774, 5.612, 4.92], [9.847, 2.705, 4.239], [5.09, 7.661, 3.367], [5.878, 10.276, 9.409], [11.273, 6.384, 4.446], [10.009, 5.839, 10.296], [7.769, 8.792, 7.299], [0.529, 2.075, 2.618], [1.571, 1.474, 0.337], [4.086, 4.027, 0.427], [6.934, 2.301, 6.645], [5.588, 6.126, 10.891], [2.611, 0.965, 7.073], [6.568, 1.955, 1.842], [5.318, 0.39, 0.135], [8.752, 2.525, 8.444], [1.373, 7.087, 2.464], [0.7, 10.494, 10.81], [2.984, 3.074, 8.45], [7.288, 7.869, 5.044], [7.422, 6.451, 3.024], [0.871, 7.729, 6.448], [1.822, 11.034, 2.278], [9.636, 7.268, 6.33], [8.668, 4.713, 5.406], [0.949, 6.604, 9.285], [7.619, 5.038, 9.622], [3.317, 5.445, 9.652], [9.085, 4.583, 2.618], [2.695, 9.374, 7.301], [10.409, 1.125, 10.786], [7.311, 7.767, 9.889], [7.215, 3.266, 4.044], [2.474, 4.701, 2.355], [7.91, 0.475, 0.178], [7.29, 6.174, 7.106], [2.707, 9.34, 4.617], [0.467, 10.354, 6.242], [11.313, 3.671, 9.031], [4.525, 8.022, 6.066], [3.148, 2.112, 2.168], [1.19, 1.163, 9.166], [9.478, 1.28, 2.002], [8.013, 0.083, 7.797], [5.393, 1.363, 4.122], [9.57, 9.797, 9.925], [6.272, 1.544, 9.159], [3.794, 0.684, 9.461], [8.891, 3.042, 0.082], [6.446, 10.638, 2.258], [8.02, 6.171, 0.616], [9.977, 6.977, 2.204], [0.368, 9.195, 8.614], [5.361, 4.461, 7.757], [11.24, 8.917, 3.535], [11.259, 8.092, 11.081], [4.608, 10.699, 5.859], [4.922, 3.745, 2.924], [0.812, 5.619, 0.385], [3.308, 6.541, 0.728], [4.117, 3.101, 5.95], [2.067, 0.902, 4.514], [0.147, 5.262, 6.825], [10.602, 0.31, 4.205], [2.924, 5.176, 7.012]], "Si": [[5.344, 0.395, 9.846], [3.676, 9.357, 5.957], [0.032, 6.548, 10.607], [8.034, 7.433, 6.452], [6.588, 0.454, 1.183], [3.916, 3.929, 7.321], [7.466, 1.611, 8.016], [11.083, 6.603, 6.063], [6.308, 6.924, 4.08], [9.164, 1.503, 0.423], [7.225, 6.279, 10.565], [1.954, 5.975, 1.444], [8.634, 6.061, 2.077], [11.224, 7.382, 3.15], [11.11, 9.375, 10.101], [4.105, 5.486, 11.025], [3.654, 3.62, 1.929], [5.997, 2.547, 3.227], [1.775, 1.265, 1.943], [2.695, 1.437, 8.575], [8.754, 3.89, 4.04], [0.618, 0.743, 10.639], [1.074, 9.18, 7.178], [10.469, 1.579, 3.235]], "Zr": [[7.787, 9.635, 9.071], [9.356, 3.998, 9.76], [6.765, 4.382, 6.211], [1.396, 4.915, 8.448], [0.985, 10.483, 4.206], [3.734, 1.18, 5.385]]}}, "run_times": ["melt and quench on the learned potential PET-MAD-S 1.6 (with VASP's single points, to correct its pressure), 6 runs (100 to 103 atoms): 5,910 to 16,957 s each on 4 vCPUs (AMD EPYC).", "r²SCAN+rVV10 relaxation in VASP, 6 runs (100 to 103 atoms): 210 to 1,277 s each on 16 vCPUs (AMD EPYC, Intel Xeon).", "r²SCAN response to a field in VASP, 4 runs (100 atoms): 1,305 to 2,478 s each on 16 vCPUs (AMD EPYC, Intel Xeon).", "r²SCAN response to a field in VASP (again, by damped steps, as the Born charges had missed their sum rule) (100 atoms): 3,129 s on 16 vCPUs (AMD EPYC).", "r²SCAN+rVV10 force constants in VASP, 4 runs (100 atoms): 407 to 631 s each on 16 vCPUs (AMD EPYC, Intel Xeon).", "r²SCAN+rVV10 elastic constants in VASP, 6 runs (100 to 103 atoms): 548 to 2,102 s each on 16 vCPUs (AMD EPYC).", "HSE06 levels in VASP, 4 runs (100 atoms): 208 to 404 s each on 16 vCPUs (AMD EPYC, Intel Xeon).", "r²SCAN optical spectrum in VASP, 4 runs (100 atoms): 624 to 1,015 s each on 16 vCPUs (AMD EPYC, Intel Xeon)."]}